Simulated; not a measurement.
{"formula": "Ti2TaAuC", "space_group": "P4/mmm", "property": "Bader charges", "method": {"name": "r²SCAN, with Bader's analysis of the density", "program": "our DFT code", "known_error": "In our tests on over 100 crystals, our DFT code's and VASP's mean charges of an element differed by 0.01 e in the median, and by about 0.3 e at most, in perchlorates, where our DFT code's match a calculation with all the electrons."}, "notes": ["A Bader charge is not an oxidation state: in a salt it's usually smaller, and in an alloy it also counts how the atoms share the space.", "Our own script averages the atoms' charges, and gives any maximum of the density on a bond between two like atoms of a non-metal or metalloid to those atoms.", "Electrons between the atoms, as in an electride, count as an atom's unless the density has a maximum there.", "The values leave out spin–orbit coupling."], "caution": "The crystal's structure or ground state is in some doubt; see the notes after the results.", "structure": {"cell": {"a": 4.165, "c": 4.268}, "sites": [["Ti", "2e", 0, 0.5, 0.5], ["Ta", "1a", 0, 0, 0], ["Au", "1c", 0.5, 0.5, 0], ["C", "1b", 0, 0, 0.5]], "relaxed_in": "r²SCAN", "starting_structure": "a calculated one from the Alexandria database"}, "values": {"mean_charges_e": {"Ti": 1.49, "Ta": 1.37, "Au": -2.11, "C": -2.24}, "mean_basin_volumes_Å3": {"Ti": 10.0, "Ta": 14.6, "Au": 27.2, "C": 12.3}}, "ground_state": {"method": "r²SCAN", "program": "our DFT code", "energy_above_hull_meV_per_atom": 106, "magnetic_order": "ferromagnetic"}, "notes_on_the_results": {"notes": ["The remaining notes are on the crystal's structure and ground state.", "DFT often gives a metal weak moments that the real one lacks, so this one's may not be real."]}, "run_times": {"this_property": ["Our DFT code, r²SCAN single point with Bader charges (5 atoms, 1,152 k-points, spin-polarised): 75 s on 4 vCPUs (Intel Xeon)."]}}